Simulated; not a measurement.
{"material": "amorphous Si₀.₉Zr₀.₁O₁.₂₂N₀.₅₂ on 4H-SiC", "family": "amorphous insulators on GaN and silicon carbide", "design": {"channel": "4H-SiC", "host": "Si", "guest": "Zr", "share": 0.1, "nitrogen": 0.3}, "what": "band alignment of amorphous Si₀.₉Zr₀.₁O₁.₂₂N₀.₅₂ on 4H-SiC(0001)", "method": "The line-up is the mean of 10 stacks in r²SCAN, and the insulator's edges are the median of 5 vibrating cells in dielectric-dependent PBE0. All were quenched with the learned potential PET-MAD. The channel's edges are HSE06's, with spin–orbit coupling. The code is our DFT code, but for the channel's lattice and spin–orbit shift and the permittivity, which are VASP's. The interfaces are abrupt, with no interlayer. A stack has a gap if r²SCAN gives it over 0.3 eV at its one k-point. The others are averaged in, and the barriers are unsound if they are the majority. The optical permittivity is from r²SCAN in VASP.", "check_against_measurements": {"summary": "Barriers for holes were compared with 18 photoemission values from three groups, mostly of simple oxides on GaN. A change of insulator within one group's values was 0.63 eV off, against 1.03 eV for predicting no change, but among the metal oxides alone it was hardly better than predicting no change. Barriers for electrons failed the same check (1.6 eV off, no better than no change), and oxynitrides, the interface's own dipole and the other properties are unchecked.", "properties": {"barrier for holes": {"bar": "missed, with an error in a change of 0.63 eV, where 0.5 was allowed and predicting no change gives 1.03", "least_change_taken_as_resolved": "0.65 eV"}}, "failed": {"barrier for electrons": "an error in a change of 1.63 eV, against a bar of 0.50 and 1.60 for predicting no change"}}, "known_limit": "Against 12 measured cases on GaN and SiC, ten of this method's conduction edges were within about 0.8 eV, as often high as low. MgO's was about 3 eV too low, and that of an oxide of Al and Ti 1.5 eV too high. So a change in the barrier for electrons between insulators was no better than predicting none.", "caveats": ["By our own rule, a cell is partly crystallised if its cations' strongest Bragg peak is over half a perfect crystal's. Glassy ones have 0.15 to 0.4 of it, and some lie between.", "The hybrid's gaps of these glasses can miss those of real films by about 2 eV either way. Silica's is 9.9 eV against a measured 8.9 (Afanas'ev and Stesmans, 2000), and MgO's barriers on GaN are 2.3 eV for holes and 0.1 for electrons, against a measured 1.2 and 2.8 (Supardan and colleagues, 2019)."], "against_photoemission": "This very pair wasn't compared. In the check's SiO₂ on 4H-SiC, the insulator's conduction edge over the channel's valence edge is 0.13 eV above one group's measured value, and the barrier for holes is 0.88 eV above one group's measured value. Nitrogen moves the valence edge, and this design may miss by another amount.", "percent_of_stacks_with_a_gap": 100.0, "channel_gap_ev": 3.137, "values": {"electron_barrier_ev": 2.279, "hole_barrier_ev": 1.278, "insulator_gap_ev": 6.693, "density_g_cm3": 2.678, "optical_permittivity": 2.774}, "standard_errors_of_sampling": {"electron_barrier_ev": 0.262, "hole_barrier_ev": 0.225, "insulator_gap_ev": 0.208, "density_g_cm3": 0.05, "optical_permittivity": 0.037}, "partly_crystallised_but_counted_with_the_rest": {"stacks": "0 of 10", "cells_of_the_glass": "0 of 5"}, "definitions": "The barrier for holes is the channel's valence edge less the insulator's, and that for electrons is the insulator's conduction edge less the channel's. By our own rule, the glass's valence edge passes over one filled level for every 20 anions, which in oxides usually puts it 0.2 to 0.7 eV under the highest, and with nitrogen can put it further. Its conduction edge passes over up to as many empty levels that are spread over fewer than ten atoms.", "run_times": ["r²SCAN and HSE06 on the channel's crystal in our DFT code (8 atoms): 8 s on 16 vCPUs (Intel Xeon).", "melt, quench and vibrations of the glass with PET-MAD, 6 runs (115 atoms): 2,120 to 2,953 s each on 4 vCPUs (AMD EPYC).", "r²SCAN relaxation of the glass in our DFT code, 5 runs (115 atoms): 186 to 619 s each on 16 vCPUs (Intel Xeon).", "levels of the glass in our DFT code, once with HSE06 and twice with dielectric-dependent PBE0, 5 runs (115 atoms): 243 to 343 s each on 16 vCPUs (Intel Xeon).", "r²SCAN relaxation of the glass in our DFT code, with no result: 742 s on 16 vCPUs (Intel Xeon).", "melt and quench of the insulator on the channel with PET-MAD, 10 runs (288 atoms): 856 to 1,780 s each on 16 vCPUs (AMD EPYC, Intel Xeon).", "r²SCAN relaxation of the stack in our DFT code, 10 runs (384 atoms): 138 to 563 s each on 16 vCPUs (AMD EPYC, Intel Xeon)."]}